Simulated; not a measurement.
{"formula": "Fe2GeO4", "space_group": "Fd-3m", "property": "relaxed structure and ground state", "method": {"name": "PBEsol", "program": "VASP 6.6.1", "in_general": "The crystal is relaxed with density functional theory in VASP, a plane-wave PAW code, using PBEsol, a GGA functional, with spin. DFT starts from a learned potential's guess (PET-MAD or PET-OMat) where that lies near the starting structure, and from the starting structure too where the guess goes far. A few collinear magnetic orders are tried wherever a moment survives, and the relaxation keeps the starting symmetry unless such an order lowers it. All this is at 0 K, for perfectly ordered crystals, without zero-point energy, spin–orbit coupling, a Hubbard U or long-range dispersion forces. VASP gives the energies, forces and stresses, and our own optimiser moves the atoms and the cell, with the stress corrected for the finite cutoff.", "caveats": ["The ground state's runs didn't search the filling of the open d or f shell, so a state of lower energy, perhaps with a gap, may have been missed."]}, "caution": "Some of these results are doubtful; see the notes after them.", "structure": {"origin_choice": 2, "cell": {"a": 8.34}, "sites": [["Fe", "16c", 0, 0, 0], ["Ge", "8b", 0.375, 0.375, 0.375], ["O", "32e", 0.2514, 0.2514, 0.2514]], "relaxed_in": "PBEsol", "starting_structure": "a measured one from the Crystallography Open Database", "before_relaxation": {"space_group": "Fd-3m", "origin_choice": 2, "cell": {"a": 8.413}, "sites": [["Fe", "16c", 0, 0, 0], ["Ge", "8b", 0.375, 0.375, 0.375], ["O", "32e", 0.2534, 0.2534, 0.2534]]}}, "values": {"volume_Å3_per_atom": 10.36, "density_g_per_cm3": 5.69, "formation_energy_eV_per_atom": -1.283, "band_gap_eV": 0.0, "magnetic_order": "ferromagnetic", "net_spin_moment_μB_per_formula_unit": 8.0, "largest_atomic_spin_moment_μB": 3.38}, "measured": ["Measured at an unlisted temperature: a = 8.413 Å (Welch et al., Mineralogical Magazine, 2001; COD 9009520). The relaxed volume is 2.6% smaller. In the measured cell, the relaxed fractional coordinates put every atom within 0.03 Å of its measured place."], "notes_on_the_results": {"notes": ["Relaxed Fe₂GeO₄: space group Fd-3m, 14 atoms in the primitive cell, 10.36 Å³ per atom, 5.69 g/cm³", "Neighbours: Fe has 6 O at 2.10 Å [FeO₆ octahedron]. Ge has 4 O at 1.78 Å [GeO₄ tetrahedron]. O has 1 Ge at 1.78 Å and 3 Fe at 2.10 Å. The shortest Fe–Fe distance is 2.95 Å, Fe–Ge 3.46 Å and Ge–Ge 3.61 Å.", "Formation energy: −1.283 eV per atom, from hcp Fe (space group P6_3/mmc, antiferromagnetic in PBEsol, unlike the real metal; PBEsol puts this form 36 meV per atom lower than bcc Fe), Ge (space group Fd-3m) and O₂ molecules.", "Magnetism: undecided, since the lowest states are too close to rank with confidence. One has opposed spins and no net moment, and the results here are for another, which is ferromagnetic, with a net moment of 8.00 μB per formula unit (μ₀M = 1.286 T). The moments within atomic spheres, whose radii are about 0.4 of each atom's shortest bond and so grow with it, are Fe 3.38, O 0.15 μB.", "No state is clearly lower than this one, of those found from six collinear starts. On the structure relaxed from parallel spins, rougher runs with fewer k-points give the states these energies in meV per Fe, by the share of Fe–Fe pairs that are opposed: parallel, 0; 1/4 at 2.95 Å and half at 5.11 Å, +50; 1/3 at 2.95 Å and 2/3 at 5.11 Å, +64; 2/3 at 2.95 Å and 1/3 at 5.11 Å, +134. With each relaxed and with the full k-points, the best other state lies 1.2 meV per Fe lower. That is within these runs' error, and here parallel spins are shown. The list leaves out further states, from +170 up.", "The Fe ions lie on a symmetry axis with their d level partly filled, and no run started from a Jahn–Teller distortion that alternates from ion to ion. So PBEsol could have missed a gap that needs such a distortion, or an order of the orbitals or charges.", "Band gap (PBEsol): none, so it is a metal. The density of states at the Fermi level, averaged over about 0.1 eV, is 0.50 per eV per atom. Its spin polarisation is 100%, in favour of the minority spin. It is on the verge of being a half-metal, and isn't counted as one: the majority spin has a gap of 0.76 eV, with the Fermi level within 0.05 eV of its upper edge."]}, "run_times": {"this_calculation": ["VASP, PBEsol single point, 7 runs (14 atoms): from 23 s (5×5×5 k-mesh, light settings) to 2.1 min (8×8×8 k-mesh, spin-polarised) on 16 vCPUs, summing to 7.8 min.", "VASP, PBEsol single point, 4 runs (28 atoms, spin-polarised): from 1.9 min (64 k-points, light settings) to 6.3 min (256 k-points) on 32 vCPUs, summing to 14 min.", "The learned potential PET-OMat, finite-difference Hessian to precondition DFT's relaxation, 3 runs: from 8 s to 10 s (both of those: 14 atoms) on 4 vCPUs (Intel Xeon), summing to 27 s.", "VASP, PBEsol relaxation, 2 runs (14 atoms, 5×5×5 k-mesh): 2.7 min (7 steps) and 3.1 min (spin-polarised, 5 steps) on 16 vCPUs.", "VASP, PBEsol relaxation (28 atoms, 64 k-points, spin-polarised, 9 steps): 26 min on 32 vCPUs (AMD EPYC).", "VASP, PBEsol single point with band energies (14 atoms, 8×8×8 k-mesh, bands at 49 k-points, spin-polarised): 4.4 min on 16 vCPUs (Intel Xeon).", "Together these used 26 vCPU-hours."]}}